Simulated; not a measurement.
{"material": "amorphous SiO₂/largely crystalline HfO₂ with an oxide layer of 75% Be and 25% Tb", "family": "dipole layers between amorphous silica and largely crystalline hafnia", "design": {"dopant": "Be", "codopant": "Tb", "share": 25}, "added_cations_1e14_per_cm2": {"Be": 5.44, "Tb": 1.81}, "method": "Learned potentials made this structure. NEP89 quenched the two films, and PET-MAD relaxed them, and then, with every mass set to 25 u, melted the middle of the stack at 5000 K, held it at 3200 K for 4.5 ps, cooled it to 1400 K in 9 ps and then to 100 K, and relaxed it. r²SCAN in our DFT code at 500 eV (PAW, Γ point, dipole correction) then relaxed it for up to 12 steps, towards 0.12 eV/Å. Atoms tagged 0 stayed where the potentials put them, and those tagged 2 moved as one body. The undoped stacks' and crystalline oxides' values were calculated beforehand in our DFT code, with the same PAW files. A threshold shift is the vacuum step of a blank, which is the same stack with a layer of HfO₂, less this stack's. The learned potential is poor for open 4f shells, so it melted Y in place of Tb, and only the DFT relaxation tells the two apart. There Tb is trivalent, with its 4f electrons held in the core, so their levels are left out of the gap.", "check_against_measurements": "This method missed its check: for six elements, differences between mean shifts were 0.32 V off, where 0.25 was allowed and predicting no change gives 0.44. That supports a large change's direction, and not its size. The other quantities are unchecked. No measured shift was compared for Be. No measured shift was compared for Tb.", "limits": "There is no silicon channel, gate metal or fixed charge, and the layer was put at the interface by hand. The potentials have no explicit long-range electrostatics. PET-MAD's energies favour large dipoles more than r²SCAN's do, so it probably exaggerates differences between layers. The slab's free faces can set its gap. The melt's height is fixed by an assumed volume for each oxide, which the added thickness mostly repeats.", "note": "This is one small glass. Its step scatters from glass to glass by 0.6 to 1.2 V, depending on the layer, so only the mean of many is a prediction. A state's shares are as our DFT code divides it among the atoms, and another division would give other shares.", "caution": "Some of these results are doubtful; see the notes after them.", "zero_of_the_shifts": "The blank only adds HfO₂ to HfO₂, which should shift nothing, yet its vacuum step lies 0.26 ± 0.05 V from that of the stack with no layer, for an unknown cause. So the zero of these shifts is unsure by about that much, and those from the blank were mostly more negative than the measured ones. This layer's mean shift is negative from the blank and positive from the stack with no layer, so the calculation doesn't show which way it moves a threshold.", "threshold_shift_of_all_cells_V": {"mean": -0.131, "standard_error": 0.073, "cells": 128, "mean_from_the_stack_with_no_layer": 0.133}, "r2SCAN": {"vacuum_step_hafnia_less_silica_eV": -2.038, "slab_gap_eV": 3.493, "highest_filled_state_shares": {"O": 0.93, "Si": 0.02, "Hf": 0.0, "Be": 0.02, "Tb": 0.02}, "lowest_empty_state_shares": {"O": 0.4, "Si": 0.0, "Hf": 0.6, "Be": 0.0, "Tb": 0.0}, "threshold_shift_V": 0.132, "largest_force_left_eV_per_angstrom": 0.116, "dopants": {"Be": {"effective_coordination_number": 3.01, "oxygen_bond_angstrom": 1.562, "share_of_its_oxygens_on_Si": 0.71, "share_of_its_oxygens_on_Hf": 0.47}, "Tb": {"effective_coordination_number": 5.2, "oxygen_bond_angstrom": 2.256, "share_of_its_oxygens_on_Si": 0.46, "share_of_its_oxygens_on_Hf": 0.69}}, "Si_O_Si_bridges": 38, "oxygens_on_one_Si": 19, "O_O_bonds": 0}, "structure_from_the_learned_potentials": {"cell_angstrom": [10.5, 10.5, 28.0], "elements": "O O O O O Si O Si O O O O Si O Si O Si O Si O O O O Si O Si Si Si O Si O O O Si O Si Si O Si Si O O Si O O Si O Si O O O O O O O Si Si O O O O Si O O O O O O Si O O Si O Hf O O O O Hf Hf O O Hf O O Hf O O Hf O Hf O O O O O Hf O Hf O O O O O O O Hf O O O Hf Hf Hf O O Hf O Hf Hf O O O Hf Hf Hf O O O O O O Hf Hf Hf O O Hf O O O O O O Hf O Be O Tb O Be Be O Be Be O O Tb O O O Be", "tags": "00010111010101100110000000010110111000000010110111001100010111111011110112222121121122112121222212112222122121122112121222111122211211121111121211111111111111111", "positions_angstrom": [[1.98, 3.914, 7.93], [7.871, 2.614, 8.048], [5.545, 5.747, 6.552], [1.588, 8.815, 13.443], [4.013, 0.08, 5.972], [1.496, 2.664, 13.559], [4.225, 5.31, 10.603], [1.057, 5.128, 11.713], [9.98, 6.447, 5.17], [8.182, 0.428, 14.959], [4.756, 4.007, 8.319], [6.946, 8.521, 14.255], [0.583, 4.335, 8.659], [7.089, 9.544, 9.888], [2.13, 10.32, 13.763], [0.914, 9.46, 8.909], [7.845, 2.907, 6.433], [3.677, 2.582, 10.329], [2.22, 10.295, 9.407], [8.814, 4.104, 5.912], [8.344, 1.584, 5.597], [6.611, 7.559, 8.229], [1.002, 4.284, 5.516], [5.262, 9.753, 6.588], [1.362, 9.98, 6.396], [8.335, 0.04, 6.12], [10.143, 5.045, 6.01], [7.987, 9.751, 13.832], [5.351, 8.254, 5.964], [5.167, 6.56, 11.12], [0.022, 2.826, 14.173], [2.798, 0.661, 8.223], [10.104, 5.307, 12.395], [6.389, 4.406, 14.122], [5.614, 0.821, 11.041], [9.176, 7.733, 5.808], [5.084, 4.227, 6.75], [10.095, 8.07, 7.105], [2.203, 3.553, 6.342], [0.196, 9.522, 7.461], [6.27, 3.27, 6.182], [4.989, 9.603, 8.175], [7.119, 0.34, 10.91], [9.394, 0.018, 7.375], [8.27, 1.394, 10.307], [4.578, 3.836, 9.935], [2.123, 1.965, 6.037], [4.38, 9.581, 15.451], [7.088, 4.462, 12.678], [4.92, 7.913, 10.216], [6.756, 10.362, 6.459], [8.835, 9.25, 5.191], [1.942, 6.406, 12.133], [1.264, 10.459, 15.178], [10.26, 2.956, 8.832], [2.582, 0.539, 6.624], [6.294, 7.138, 6.682], [1.763, 1.143, 12.93], [7.734, 7.048, 6.001], [5.079, 6.934, 12.668], [8.514, 4.044, 10.34], [7.148, 4.554, 11.048], [6.714, 6.079, 10.735], [1.738, 3.758, 12.378], [2.97, 10.463, 10.735], [10.331, 5.324, 7.613], [6.079, 3.509, 10.474], [0.934, 5.001, 10.079], [8.718, 2.7, 9.425], [1.175, 6.765, 14.821], [3.7, 4.014, 5.934], [5.919, 8.671, 9.198], [5.059, 4.852, 18.334], [1.795, 7.394, 21.302], [5.292, 0.711, 22.83], [0.044, 1.025, 21.004], [5.291, 3.518, 22.768], [10.425, 4.97, 16.824], [8.795, 2.144, 21.297], [5.568, 1.118, 17.517], [7.51, 0.052, 17.962], [1.792, 0.712, 22.825], [5.105, 6.345, 16.945], [3.814, 2.189, 17.259], [5.296, 8.772, 22.776], [5.296, 7.395, 21.307], [0.319, 7.536, 17.148], [1.792, 10.158, 18.66], [3.545, 10.06, 22.401], [1.746, 7.686, 19.269], [0.046, 10.062, 22.4], [8.79, 7.862, 19.033], [3.544, 1.026, 21.01], [8.795, 5.959, 22.827], [5.29, 5.958, 22.83], [7.048, 8.803, 20.825], [3.561, 3.568, 18.721], [0.044, 6.278, 21.008], [8.732, 1.071, 16.723], [5.239, 7.549, 19.063], [1.793, 5.958, 22.823], [3.544, 6.278, 21.007], [1.791, 3.519, 22.763], [7.044, 6.279, 21.015], [5.442, 2.445, 19.221], [3.538, 3.548, 20.812], [0.042, 4.808, 22.392], [5.127, 10.082, 18.782], [0.044, 8.799, 20.822], [7.224, 5.345, 17.304], [0.058, 3.554, 18.604], [3.54, 4.808, 22.394], [5.293, 2.144, 21.301], [1.94, 4.762, 18.338], [9.39, 8.924, 13.996], [7.046, 10.061, 22.406], [7.095, 2.438, 17.121], [1.793, 2.143, 21.294], [6.821, 8.849, 18.702], [1.798, 8.77, 22.771], [8.793, 3.52, 22.766], [0.039, 3.549, 20.809], [1.856, 5.957, 16.683], [0.285, 8.672, 15.263], [0.244, 8.927, 18.717], [6.799, 7.835, 16.941], [7.042, 3.552, 20.815], [7.044, 1.029, 21.016], [8.796, 8.771, 22.779], [1.76, 2.388, 19.136], [5.6, 0.048, 15.853], [7.042, 4.809, 22.399], [7.155, 3.739, 18.693], [3.428, 8.823, 18.645], [9.997, 9.9, 17.004], [8.799, 0.712, 22.827], [9.058, 6.334, 17.604], [8.782, 2.434, 19.156], [4.648, 7.993, 15.221], [6.141, 5.945, 14.954], [8.6, 6.642, 15.577], [3.553, 8.802, 20.82], [10.407, 2.194, 17.099], [8.796, 7.398, 21.307], [3.367, 9.77, 16.742], [1.741, 7.245, 13.319], [3.574, 5.082, 16.002], [9.778, 4.778, 14.351], [7.694, 10.323, 12.365], [4.177, 1.216, 10.78], [7.432, 7.728, 15.499], [5.081, 3.578, 14.359], [3.735, 3.774, 15.051], [5.567, 7.478, 13.989], [3.308, 7.205, 17.365], [7.746, 4.123, 15.016], [1.886, 1.144, 16.95], [2.506, 2.857, 14.851], [3.696, 10.242, 14.125], [8.982, 4.922, 19.003], [7.48, 5.449, 15.764]]}, "structure_after_r2SCAN": {"cell_angstrom": [10.5, 10.5, 28.0], "elements": "O O O O O Si O Si O O O O Si O Si O Si O Si O O O O Si O Si Si Si O Si O O O Si O Si Si O Si Si O O Si O O Si O Si O O O O O O O Si Si O O O O Si O O O O O O Si O O Si O Hf O O O O Hf Hf O O Hf O O Hf O O Hf O Hf O O O O O Hf O Hf O O O O O O O Hf O O O Hf Hf Hf O O Hf O Hf Hf O O O Hf Hf Hf O O O O O O Hf Hf Hf O O Hf O O O O O O Hf O Be O Tb O Be Be O Be Be O O Tb O O O Be", "tags": "00010111010101100110000000010110111000000010110111001100010111111011110112222121121122112121222212112222122121122112121222111122211211121111121211111111111111111", "positions_angstrom": [[1.98, 3.914, 7.93], [7.871, 2.614, 8.048], [5.545, 5.747, 6.552], [1.452, 9.016, 13.142], [4.013, 0.08, 5.972], [1.438, 2.799, 13.368], [4.15, 5.313, 10.524], [1.089, 5.344, 11.616], [9.98, 6.447, 5.17], [8.052, 0.5, 14.87], [4.756, 4.007, 8.319], [6.858, 8.558, 14.06], [0.583, 4.335, 8.659], [7.098, 9.536, 9.864], [2.064, 10.498, 13.434], [0.914, 9.46, 8.909], [7.845, 2.907, 6.433], [3.642, 2.572, 10.314], [2.218, 10.288, 9.403], [8.814, 4.104, 5.912], [8.344, 1.584, 5.597], [6.611, 7.559, 8.229], [1.002, 4.284, 5.516], [5.262, 9.753, 6.588], [1.362, 9.98, 6.396], [8.335, 0.04, 6.12], [10.143, 5.045, 6.01], [7.905, 9.815, 13.752], [5.351, 8.254, 5.964], [5.093, 6.56, 11.016], [-0.089, 2.871, 13.854], [2.798, 0.661, 8.223], [10.128, 5.579, 12.262], [6.286, 4.446, 13.981], [5.607, 0.826, 10.975], [9.176, 7.733, 5.808], [5.084, 4.227, 6.75], [10.095, 8.07, 7.105], [2.203, 3.553, 6.342], [0.196, 9.522, 7.461], [6.27, 3.27, 6.182], [4.989, 9.603, 8.175], [7.114, 0.363, 10.836], [9.394, 0.018, 7.375], [8.279, 1.408, 10.273], [4.538, 3.827, 9.919], [2.123, 1.965, 6.037], [4.228, 9.644, 15.2], [7.177, 4.579, 12.624], [4.873, 7.934, 10.161], [6.756, 10.362, 6.459], [8.835, 9.25, 5.191], [1.996, 6.626, 11.931], [1.189, 10.707, 14.834], [10.26, 2.956, 8.832], [2.582, 0.539, 6.624], [6.294, 7.138, 6.682], [1.782, 1.355, 12.625], [7.734, 7.048, 6.001], [5.018, 6.897, 12.567], [8.482, 4.068, 10.295], [7.119, 4.596, 10.981], [6.642, 6.09, 10.627], [1.763, 4.017, 12.352], [2.985, 10.447, 10.726], [10.331, 5.324, 7.613], [6.022, 3.527, 10.533], [0.95, 5.07, 10.022], [8.725, 2.712, 9.406], [1.271, 7.01, 14.621], [3.7, 4.014, 5.934], [5.916, 8.676, 9.177], [5.002, 4.924, 18.158], [1.724, 7.5, 21.049], [5.222, 0.817, 22.577], [-0.026, 1.13, 20.75], [5.221, 3.624, 22.515], [10.387, 5.111, 16.54], [8.725, 2.25, 21.044], [5.5, 1.209, 17.277], [7.455, 0.148, 17.758], [1.722, 0.817, 22.572], [5.058, 6.414, 16.774], [3.745, 2.257, 17.016], [5.225, 8.877, 22.523], [5.225, 7.501, 21.053], [0.234, 7.689, 16.898], [1.761, 10.258, 18.485], [3.475, 10.166, 22.148], [1.659, 7.772, 19.015], [-0.024, 10.168, 22.146], [8.73, 7.968, 18.789], [3.473, 1.132, 20.757], [8.724, 6.065, 22.574], [5.219, 6.064, 22.576], [6.978, 8.909, 20.572], [3.477, 3.654, 18.453], [-0.026, 6.384, 20.754], [8.677, 1.227, 16.578], [5.189, 7.628, 18.818], [1.722, 6.064, 22.57], [3.473, 6.384, 20.754], [1.72, 3.624, 22.509], [6.973, 6.385, 20.761], [5.36, 2.519, 18.982], [3.467, 3.654, 20.559], [-0.029, 4.913, 22.139], [5.037, 10.144, 18.485], [-0.027, 8.904, 20.568], [7.144, 5.452, 17.162], [0.026, 3.702, 18.345], [3.47, 4.914, 22.14], [5.222, 2.25, 21.048], [1.858, 4.862, 18.107], [9.283, 8.965, 14.013], [6.975, 10.167, 22.152], [7.007, 2.535, 16.908], [1.722, 2.249, 21.041], [6.761, 8.937, 18.449], [1.727, 8.875, 22.518], [8.722, 3.626, 22.513], [-0.031, 3.655, 20.556], [1.809, 6.066, 16.411], [0.343, 8.876, 15.077], [0.192, 9.054, 18.491], [6.774, 7.923, 16.703], [6.972, 3.658, 20.562], [6.974, 1.135, 20.763], [8.725, 8.876, 22.526], [1.687, 2.486, 18.889], [5.431, 0.112, 15.646], [6.972, 4.915, 22.145], [7.077, 3.829, 18.464], [3.342, 8.911, 18.389], [10.07, 10.14, 16.809], [8.728, 0.818, 22.574], [9.01, 6.44, 17.35], [8.723, 2.509, 18.892], [4.553, 8.067, 15.009], [6.033, 5.945, 14.838], [8.478, 6.602, 15.345], [3.482, 8.908, 20.567], [10.335, 2.394, 16.825], [8.725, 7.503, 21.054], [3.139, 9.769, 16.436], [1.72, 7.462, 13.106], [3.509, 5.101, 15.843], [9.561, 4.786, 14.088], [7.713, 10.393, 12.288], [4.167, 1.208, 10.736], [7.397, 7.75, 15.271], [4.958, 3.617, 14.09], [3.644, 3.827, 14.853], [5.479, 7.574, 13.812], [3.256, 7.258, 17.167], [7.584, 4.092, 14.94], [1.774, 1.243, 16.713], [2.38, 2.927, 14.718], [3.616, 10.3, 13.839], [8.952, 5.028, 18.75], [7.366, 5.458, 15.628]]}, "notes_on_the_results": {"known_limit": "Where our DFT code holds a lanthanide's 4f shell in the core, it uses pslibrary's PAW files with an added f projector. That projector was set by agreement with VASP, so a repeat in VASP isn't wholly independent. "}, "run_times": ["melt and quench of 2 cells with the learned potential PET-MAD, 64 runs (161 atoms): 2,638 to 6,477 s each on 4 vCPUs (AMD EPYC, Intel Xeon).", "r²SCAN relaxation in our DFT code, 128 runs (161 atoms): 132 to 972 s each on 16 vCPUs (AMD EPYC, Intel Xeon).", "HSE06 single point in our DFT code, 4 runs (161 atoms): 801 to 875 s each on 16 vCPUs (AMD EPYC, Intel Xeon)."]}